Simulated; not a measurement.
{"material": "amorphous SiO₂/largely crystalline HfO₂ with an oxide layer of W", "family": "dipole layers between amorphous silica and largely crystalline hafnia", "design": {"dopant": "W", "codopant": null, "share": 50}, "added_cations_1e14_per_cm2": {"W": 7.26}, "method": "Learned potentials made this structure. NEP89 quenched the two films, and PET-MAD relaxed them, and then, with every mass set to 25 u, melted the middle of the stack at 5000 K, held it at 3200 K for 4.5 ps, cooled it to 1400 K in 9 ps and then to 100 K, and relaxed it. r²SCAN at 500 eV (PAW, Γ point, dipole correction) then relaxed it for up to 12 steps, towards 0.12 eV/Å. Atoms tagged 0 stayed where the potentials put them, and those tagged 2 moved as one body. The undoped stacks' and crystalline oxides' values were calculated beforehand in the DFT code, with the same PAW files. A threshold shift is the vacuum step of a blank, which is the same stack with a layer of HfO₂, less this stack's.", "check_against_measurements": "This method missed its check: for six elements, differences between mean shifts were 0.32 V off, where 0.25 was allowed and predicting no change gives 0.44. That supports a large change's direction, and not its size. The other quantities are unchecked. No measured shift was compared for W.", "limits": "There is no silicon channel, gate metal or fixed charge, and the layer was put at the interface by hand. The potentials have no explicit long-range electrostatics. PET-MAD's energies favour large dipoles more than r²SCAN's do, so it probably exaggerates differences between layers. The slab's free faces can set its gap. The melt's height is fixed by an assumed volume for each oxide, which the added thickness mostly repeats.", "note": "This is one small glass. Its step scatters from glass to glass by 0.6 to 1.2 V, depending on the layer, so only the mean of many is a prediction. A state's shares are as the DFT code divides it among the atoms, and another division would give other shares.", "zero_of_the_shifts": "The blank only adds HfO₂ to HfO₂, which should shift nothing, yet its vacuum step lies 0.26 ± 0.05 V from that of the stack with no layer, for an unknown cause. So the zero of these shifts is unsure by about that much, and those from the blank were mostly more negative than the measured ones. This layer's mean shift is negative from the blank and positive from the stack with no layer, so the calculation doesn't show which way it moves a threshold.", "threshold_shift_of_all_cells_V": {"mean": -0.239, "standard_error": 0.08, "cells": 127, "mean_from_the_stack_with_no_layer": 0.022}, "r2SCAN": {"vacuum_step_hafnia_less_silica_eV": -1.284, "slab_gap_eV": 3.033, "highest_filled_state_shares": {"O": 0.95, "Si": 0.0, "Hf": 0.03, "W": 0.01}, "lowest_empty_state_shares": {"O": 0.38, "Si": 0.02, "Hf": 0.01, "W": 0.59}, "threshold_shift_V": -0.639, "largest_force_left_eV_per_angstrom": 0.082, "dopants": {"W": {"effective_coordination_number": 4.51, "oxygen_bond_angstrom": 1.832, "share_of_its_oxygens_on_Si": 0.24, "share_of_its_oxygens_on_Hf": 0.5}}, "Si_O_Si_bridges": 44, "oxygens_on_one_Si": 8, "O_O_bonds": 0}, "structure_from_the_learned_potentials": {"cell_angstrom": [10.5, 10.5, 31.0], "elements": "O O O O O Si O Si O O O O Si O Si O Si O Si O O O O Si O Si Si Si O Si O O O Si O Si Si O Si Si O O Si O O Si O Si O O O O O O O Si Si O O O O Si O O O O O O Si O O Si O O O O Hf O Hf Hf Hf Hf O O O O O O O Hf O O O O O O Hf O Hf Hf O O O O O O Hf O O O O Hf O Hf O O O Hf O Hf O O O O Hf O O O O O Hf Hf Hf O O Hf Hf O O Hf O Hf Hf Hf O O O W W O O W O O O O O O O O O O O O W O W O W O O O O W O W", "tags": "11101000101010011001111111101001000111111101001000110011101000000100001011211122222121222121112122121111212211212121222222112212221211111211211211111111111111111111111111111111", "positions_angstrom": [[4.24, 1.852, 10.638], [2.345, 7.698, 10.047], [5.522, 6.483, 11.472], [7.817, 4.798, 8.172], [0.386, 4.349, 12.325], [1.522, 1.25, 6.421], [5.402, 3.393, 7.915], [4.64, 0.647, 6.552], [2.47, 8.58, 12.497], [2.52, 8.545, 5.601], [4.095, 4.766, 9.913], [1.077, 5.396, 6.902], [4.431, 0.525, 9.691], [9.558, 6.74, 8.133], [8.636, 4.002, 7.016], [9.506, 1.035, 9.598], [2.116, 7.292, 11.597], [3.071, 0.876, 6.307], [10.462, 2.067, 8.775], [7.253, 8.554, 11.56], [4.75, 3.753, 16.955], [7.495, 6.751, 9.753], [4.734, 1.658, 13.353], [10.161, 3.849, 10.964], [0.758, 2.331, 13.977], [0.102, 0.871, 13.772], [2.263, 9.07, 14.022], [1.106, 8.886, 6.319], [6.924, 5.711, 16.307], [4.436, 5.568, 5.92], [0.708, 10.421, 5.858], [0.612, 3.019, 9.951], [4.964, 9.688, 5.919], [10.241, 6.297, 6.714], [1.336, 2.779, 5.816], [6.545, 9.988, 11.69], [4.407, 5.309, 11.395], [7.581, 0.662, 11.361], [4.167, 2.55, 12.171], [9.037, 1.265, 11.155], [3.042, 6.006, 11.931], [9.569, 5.148, 10.215], [2.011, 4.146, 6.448], [10.083, 0.66, 12.238], [1.316, 8.785, 7.945], [4.153, 4.334, 8.4], [2.626, 3.023, 12.42], [5.995, 3.208, 6.391], [0.04, 7.7, 5.936], [4.352, 5.691, 7.541], [1.053, 10.126, 14.155], [8.062, 6.22, 12.221], [7.597, 3.036, 6.285], [9.241, 5.176, 6.046], [3.028, 10.208, 9.519], [1.5, 3.67, 13.394], [7.009, 7.018, 11.249], [9.753, 3.099, 7.757], [6.151, 10.035, 13.253], [5.626, 4.54, 5.526], [3.855, 8.33, 7.84], [4.02, 8.399, 6.21], [4.667, 7.1, 5.474], [5.421, 1.825, 5.787], [1.115, 1.322, 7.966], [5.389, 10.044, 10.57], [2.792, 3.655, 7.801], [5.012, 0.698, 8.137], [2.661, 8.774, 8.862], [3.067, 4.83, 5.406], [4.948, 4.004, 12.166], [8.626, 5.834, 9.102], [4.042, 5.98, 15.933], [5.692, 0.257, 21.962], [2.212, 2.005, 25.592], [0.143, 2.093, 16.572], [3.982, 9.311, 21.506], [5.459, 5.117, 18.839], [7.461, 8.403, 25.166], [2.21, 5.816, 24.07], [0.461, 8.404, 25.168], [0.461, 3.152, 25.168], [7.462, 6.93, 23.778], [7.45, 2.703, 19.96], [0.46, 9.654, 23.583], [0.482, 0.319, 19.985], [0.462, 1.681, 23.778], [5.712, 7.258, 25.592], [0.462, 4.404, 23.585], [8.968, 5.491, 16.596], [9.209, 9.697, 25.539], [9.015, 6.762, 18.045], [9.274, 5.484, 21.938], [7.598, 5.542, 20.08], [9.21, 2.005, 25.591], [9.225, 0.278, 21.891], [3.962, 8.403, 25.169], [7.46, 1.68, 23.777], [5.77, 1.507, 20.327], [5.71, 5.816, 24.07], [8.328, 3.428, 16.115], [2.192, 5.652, 21.968], [1.979, 4.314, 17.008], [5.662, 1.391, 18.21], [2.211, 7.256, 25.594], [5.556, 5.563, 21.745], [5.71, 0.567, 24.067], [9.211, 7.256, 25.593], [3.123, 5.291, 19.811], [2.192, 8.172, 21.801], [3.959, 4.402, 23.586], [0.481, 9.404, 21.452], [7.46, 9.654, 23.582], [9.235, 6.793, 20.016], [3.959, 9.653, 23.584], [2.213, 3.014, 21.595], [2.208, 9.698, 25.542], [2.21, 0.568, 24.068], [0.461, 6.931, 23.779], [9.211, 0.568, 24.066], [5.711, 2.007, 25.592], [5.71, 4.448, 25.544], [3.925, 0.188, 20.045], [7.444, 0.215, 20.062], [7.461, 3.152, 25.168], [3.961, 1.68, 23.779], [7.504, 8.021, 19.888], [3.96, 6.929, 23.782], [7.459, 4.403, 23.585], [2.208, 4.447, 25.545], [7.495, 4.12, 21.444], [9.211, 5.817, 24.069], [7.501, 9.323, 21.477], [2.288, 6.83, 17.682], [9.312, 2.949, 21.537], [2.265, 1.451, 20.263], [3.968, 4.178, 21.351], [9.21, 4.446, 25.541], [2.202, 0.241, 21.943], [9.095, 1.423, 20.135], [5.711, 9.698, 25.541], [0.424, 4.166, 21.485], [5.9, 6.844, 20.044], [3.961, 3.152, 25.169], [6.796, 1.285, 15.515], [2.404, 1.868, 18.094], [5.718, 8.257, 21.612], [2.164, 6.783, 20.37], [0.833, 3.175, 17.753], [8.631, 1.175, 17.864], [0.551, 2.781, 19.618], [5.381, 5.848, 17.183], [9.313, 8.25, 21.548], [4.144, 1.286, 16.046], [8.931, 2.874, 11.38], [3.809, 7.686, 20.066], [0.566, 6.93, 12.02], [9.312, 0.804, 14.781], [0.537, 5.57, 20.046], [9.906, 4.252, 17.887], [1.886, 4.815, 14.443], [9.392, 7.931, 13.976], [0.756, 7.955, 19.844], [3.61, 9.868, 14.36], [9.616, 6.469, 13.152], [9.329, 5.284, 14.435], [4.235, 2.212, 17.58], [5.493, 7.435, 17.951], [2.068, 6.208, 16.071], [5.728, 9.468, 15.818], [0.281, 6.236, 16.119], [5.667, 3.029, 21.704], [2.117, 7.758, 14.976], [5.222, 0.194, 14.745], [4.059, 2.719, 19.741], [8.428, 1.682, 16.172]]}, "structure_after_r2SCAN": {"cell_angstrom": [10.5, 10.5, 31.0], "elements": "O O O O O Si O Si O O O O Si O Si O Si O Si O O O O Si O Si Si Si O Si O O O Si O Si Si O Si Si O O Si O O Si O Si O O O O O O O Si Si O O O O Si O O O O O O Si O O Si O O O O Hf O Hf Hf Hf Hf O O O O O O O Hf O O O O O O Hf O Hf Hf O O O O O O Hf O O O O Hf O Hf O O O Hf O Hf O O O O Hf O O O O O Hf Hf Hf O O Hf Hf O O Hf O Hf Hf Hf O O O W W O O W O O O O O O O O O O O O W O W O W O O O O W O W", "tags": "11101000101010011001111111101001000111111101001000110011101000000100001011211122222121222121112122121111212211212121222222112212221211111211211211111111111111111111111111111111", "positions_angstrom": [[4.24, 1.885, 10.586], [2.365, 7.661, 10.007], [5.499, 6.52, 11.434], [7.817, 4.798, 8.172], [0.41, 4.354, 12.279], [1.522, 1.25, 6.421], [5.402, 3.393, 7.915], [4.64, 0.647, 6.552], [2.447, 8.574, 12.426], [2.52, 8.545, 5.601], [4.082, 4.772, 9.909], [1.077, 5.396, 6.902], [4.421, 0.533, 9.681], [9.558, 6.74, 8.133], [8.636, 4.002, 7.016], [9.481, 1.041, 9.565], [2.108, 7.272, 11.551], [3.071, 0.876, 6.307], [10.462, 2.067, 8.775], [7.277, 8.582, 11.451], [4.699, 3.676, 16.826], [7.47, 6.741, 9.713], [4.787, 1.615, 13.261], [10.162, 3.845, 10.945], [0.749, 2.311, 13.885], [0.109, 0.846, 13.688], [2.261, 9.053, 13.953], [1.106, 8.886, 6.319], [6.866, 5.588, 16.197], [4.436, 5.568, 5.92], [0.708, 10.421, 5.858], [0.618, 3.015, 9.942], [4.964, 9.688, 5.919], [10.241, 6.297, 6.714], [1.336, 2.779, 5.816], [6.551, 9.998, 11.662], [4.407, 5.32, 11.386], [7.57, 0.691, 11.36], [4.198, 2.554, 12.128], [9.032, 1.264, 11.125], [3.037, 6.001, 11.929], [9.556, 5.15, 10.222], [2.011, 4.146, 6.448], [10.114, 0.626, 12.15], [1.316, 8.785, 7.945], [4.153, 4.334, 8.4], [2.659, 3.02, 12.392], [5.995, 3.208, 6.391], [0.04, 7.7, 5.936], [4.352, 5.691, 7.541], [1.068, 10.122, 14.1], [8.017, 6.249, 12.186], [7.597, 3.036, 6.285], [9.241, 5.176, 6.046], [3.021, 10.206, 9.522], [1.506, 3.651, 13.334], [6.986, 7.046, 11.198], [9.753, 3.099, 7.757], [6.19, 9.962, 13.232], [5.626, 4.54, 5.526], [3.855, 8.33, 7.84], [4.02, 8.399, 6.21], [4.667, 7.1, 5.474], [5.421, 1.825, 5.787], [1.115, 1.322, 7.966], [5.372, 10.065, 10.574], [2.792, 3.655, 7.801], [5.012, 0.698, 8.137], [2.661, 8.774, 8.862], [3.067, 4.83, 5.406], [4.971, 4.017, 12.145], [8.626, 5.834, 9.102], [3.984, 5.918, 15.813], [5.615, 0.114, 21.8], [2.136, 1.843, 25.439], [0.097, 2.066, 16.433], [3.91, 9.193, 21.351], [5.385, 5.011, 18.729], [7.386, 8.241, 25.012], [2.134, 5.654, 23.917], [0.386, 8.242, 25.015], [0.386, 2.99, 25.014], [7.386, 6.768, 23.624], [7.375, 2.594, 19.814], [0.385, 9.492, 23.43], [0.408, 0.215, 19.842], [0.386, 1.519, 23.625], [5.637, 7.096, 25.438], [0.386, 4.242, 23.432], [8.913, 5.436, 16.479], [9.134, 9.535, 25.386], [8.927, 6.693, 17.92], [9.208, 5.341, 21.782], [7.526, 5.434, 19.949], [9.135, 1.843, 25.438], [9.154, 0.135, 21.738], [3.886, 8.241, 25.016], [7.385, 1.518, 23.624], [5.705, 1.387, 20.178], [5.635, 5.654, 23.916], [8.322, 3.368, 15.968], [2.123, 5.506, 21.818], [1.934, 4.279, 16.928], [5.595, 1.308, 18.064], [2.135, 7.094, 25.441], [5.48, 5.427, 21.602], [5.635, 0.405, 23.914], [9.136, 7.094, 25.44], [3.045, 5.184, 19.671], [2.117, 8.017, 21.674], [3.884, 4.24, 23.433], [0.402, 9.278, 21.298], [7.385, 9.492, 23.429], [9.157, 6.678, 19.887], [3.884, 9.491, 23.431], [2.151, 2.879, 21.447], [2.133, 9.536, 25.389], [2.135, 0.406, 23.915], [0.386, 6.769, 23.626], [9.136, 0.406, 23.913], [5.636, 1.845, 25.439], [5.635, 4.286, 25.391], [3.853, 0.087, 19.893], [7.375, 0.105, 19.91], [7.386, 2.99, 25.015], [3.886, 1.518, 23.626], [7.43, 7.911, 19.75], [3.885, 6.767, 23.628], [7.383, 4.241, 23.432], [2.133, 4.285, 25.392], [7.422, 3.993, 21.293], [9.136, 5.655, 23.916], [7.427, 9.204, 21.324], [2.271, 6.796, 17.588], [9.246, 2.819, 21.387], [2.188, 1.329, 20.117], [3.903, 4.05, 21.208], [9.135, 4.284, 25.388], [2.132, 0.09, 21.779], [9.023, 1.309, 19.984], [5.636, 9.536, 25.388], [0.36, 4.041, 21.333], [5.829, 6.737, 19.906], [3.886, 2.99, 25.016], [6.769, 1.241, 15.444], [2.331, 1.775, 17.952], [5.642, 8.125, 21.473], [2.098, 6.678, 20.228], [0.78, 3.129, 17.643], [8.613, 1.134, 17.753], [0.491, 2.69, 19.486], [5.315, 5.727, 17.062], [9.24, 8.118, 21.412], [4.08, 1.23, 15.919], [8.942, 2.869, 11.374], [3.73, 7.6, 19.913], [0.554, 6.92, 11.941], [9.288, 0.757, 14.652], [0.475, 5.468, 19.899], [9.853, 4.199, 17.771], [1.868, 4.798, 14.387], [9.385, 7.954, 13.886], [0.693, 7.859, 19.7], [3.628, 9.814, 14.263], [9.599, 6.487, 13.072], [9.304, 5.288, 14.332], [4.162, 2.14, 17.464], [5.462, 7.319, 17.822], [2.025, 6.184, 15.975], [5.703, 9.434, 15.788], [0.246, 6.2, 16.051], [5.591, 2.891, 21.561], [2.08, 7.74, 14.896], [5.225, 0.14, 14.687], [3.995, 2.621, 19.584], [8.422, 1.628, 16.055]]}, "run_times": ["melt and quench of 2 cells with the learned potential PET-MAD, 64 runs (176 atoms): 2,266 to 5,828 s each on 4 vCPUs (AMD EPYC, Intel Xeon).", "r²SCAN relaxation, 126 runs (176 atoms): 113 to 816 s each on 16 vCPUs (AMD EPYC, Intel Xeon).", "HSE06 single point, 4 runs (176 atoms): 574 to 992 s each on 16 vCPUs (AMD EPYC, Intel Xeon).", "r²SCAN relaxation (176 atoms): 554 s on 16 vCPUs (AMD EPYC)."]}